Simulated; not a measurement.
{"formula": "TeSe2", "space_group": "C2/m", "property": "Bader charges", "method": {"name": "r²SCAN+rVV10, with Bader's analysis of the density", "program": "our DFT code", "known_error": "In our tests on over 100 crystals, our DFT code's and VASP's mean charges of an element differed by 0.01 e in the median, and by about 0.3 e at most, in perchlorates, where our DFT code's match a calculation with all the electrons."}, "notes": ["A Bader charge is not an oxidation state: in a salt it's usually smaller, and in an alloy it also counts how the atoms share the space.", "Our own script averages the atoms' charges, and gives any maximum of the density on a bond between two like atoms of a non-metal or metalloid to those atoms.", "The values leave out spin–orbit coupling.", "The remaining notes are on the crystal's structure and ground state.", "Without spin–orbit coupling, a narrow gap in r²SCAN+rVV10 of a compound of Sb, Te, Hg or Tl can be too wide as well as too narrow."], "structure": {"cell": {"a": 10.18, "b": 3.925, "c": 5.105, "beta": 109.18}, "sites": [["Te", "2a", 0, 0, 0], ["Se", "4i", 0.4044, 0, 0.5841]], "relaxed_in": "r²SCAN+rVV10", "starting_structure": "a calculated one from the Alexandria database"}, "values": {"mean_charges_e": {"Te": 0.43, "Se": -0.21}, "mean_basin_volumes_Å3": {"Te": 37.1, "Se": 29.6}}, "ground_state": {"method": "r²SCAN+rVV10", "program": "our DFT code", "energy_above_hull_meV_per_atom": 58, "magnetic_order": "none"}, "notes_on_the_results": {"notes": ["The remaining notes are on the crystal's structure and ground state.", "The crystal lies 58 meV per atom above another structure of this formula, one from the Materials Project in space group C2, whose strongest bonds, judged by their lengths, form chains."]}, "run_times": {"this_property": ["Our DFT code, r²SCAN+rVV10 single point with Bader charges (3 atoms, 420 k-points): 10 s on 4 vCPUs (AMD EPYC)."]}}